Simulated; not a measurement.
{"material": "amorphous In₄₉Ge₂₉Zn₁₄Sn₈ oxide", "family": "amorphous oxide semiconductors", "design": {"base": "In", "second": "Sn", "second_percent": 8, "third": "Ge", "third_percent": 29, "fourth": "Zn", "fourth_percent": 14}, "nominal_atomic_percent": {"Ge": 11.09, "In": 18.74, "O": 61.76, "Sn": 3.06, "Zn": 5.35}, "method": "One cell of this glass, which learned potentials quenched from the melt and DFT then relaxed. One cell's values scatter about the glass's. Springs kept the hot anions from pairing. So fast a quench leaves more disorder than a real glass has, and the composition may really crystallise or unmix. VASP then calculated the cells in r²SCAN+rVV10 at one k-point, without spin. A cell counts as relaxed if no force is over 0.15 eV/Å. A learned potential proposes how the ions follow a strain or a field, and directions in which it slides are pinned. That can leave one cell's modulus a fifth too high. The moduli are Voigt's averages, an upper bound. Neighbours are counted within 1.32 times the cation's usual distance to its three nearest anions, and their means are over the cations. The mean bond length averages each kind of bond's median. The formation energy is from the elements' crystals and molecules, whose runs had their own cutoff and k-meshes, with no correction. The electrons' responses are plain r²SCAN's. ε∞ is from our DFT code, by perturbation theory on a 3×3×3 mesh, with the cells as VASP had relaxed them. The ions' part of κ is VASP's, with Born charges from a finite field at one k-point. The spectrum is VASP's, of independent electrons on a 3×3×3 mesh, with the empty bands raised by HSE06's shift. Tauc's line is fitted where α is 30,000 to 200,000 per cm, and no gap is given where it ends well below the cells' lowest transitions. The index is at 633 nm, from our DFT code's ε∞, with that spectrum's dispersion.", "check_against_measurements": {"summary": "Against measurements on dense films and bulk glasses of oxides and oxynitrides, this method's mean error, and its root-mean-square error in a change, were: density 1% low and 5% (45 cases); Young's modulus 18% low and 21% (29 cases); index 1% high and 3% (34 cases); dielectric constant κ 3% low and 37% (76 cases); Tauc gap 13% low and 23% (31 cases, and 1 with no value). Over amorphous materials of all sorts, they were 1% high and 2% for 50 bond lengths, and 1% high and 13% for 53 coordination numbers. No formation energy or thermal conductivity was compared. Those cases had ε∞ from VASP's finite field at one k-point, so the index and κ with our DFT code's ε∞ haven't been compared with measurements.", "properties": {"density": {"bar": "met", "least_change_taken_as_resolved": "12%"}, "Young's modulus": {"bar": "missed, with an error in a change of 21% (23% among films), against a bar of 11% and 64% for predicting no change", "least_change_taken_as_resolved": "26%"}, "refractive index": {"bar": "missed, with an error in a change of 4.1% among films, against a bar of 3.5% and 19% for predicting no change", "least_change_taken_as_resolved": "7%"}, "dielectric constant κ": {"bar": "missed, with an error in a change of 37% (45% among films), against a bar of 15% and 90% for predicting no change", "least_change_taken_as_resolved": "57%"}, "mean bond length": {"bar": "missed, with an error in a change of 2.7% among films, against a bar of 2% and 22% for predicting no change", "least_change_taken_as_resolved": "4%"}, "mean coordination number": {"bar": "missed, with an error in a change of 13% (15% among films), against a bar of 10% and 69% for predicting no change", "least_change_taken_as_resolved": "17%"}}}, "atoms_in_the_cell": {"Ge": 11, "In": 20, "O": 64, "Sn": 3, "Zn": 6}, "density_g_per_cm3": 6.105, "youngs_modulus_gpa": 111.58, "mean_coordination": 5.2, "mean_bond_length_angstrom": 2.047, "formation_energy_ev_per_atom": -1.759, "static_dielectric_constant": 13.451, "refractive_index": 2.07, "bulk_modulus_gpa": 109.672, "shear_modulus_gpa": 41.934, "electronic_dielectric_constant": 4.078, "hse06_gap_between_levels_at_gamma_ev": 2.297, "failures": [], "structure_from_the_learned_potential": {"cubic_cell_side_angstrom": 10.986, "positions_angstrom": {"Ge": [[7.694, 4.369, 1.16], [5.257, 10.853, 7.187], [10.854, 6.308, 8.79], [10.346, 10.884, 7.659], [5.37, 4.253, 3.063], [1.978, 0.736, 3.342], [9.134, 9.716, 2.324], [6.594, 2.017, 9.168], [4.674, 6.448, 5.315], [0.643, 8.828, 3.947], [9.917, 6.672, 5.366]], "In": [[7.053, 7.215, 3.385], [8.18, 2.179, 6.806], [5.257, 1.492, 0.89], [1.874, 8.385, 6.896], [10.67, 3.113, 5.31], [10.579, 8.916, 10.414], [2.935, 10.644, 9.664], [4.197, 9.397, 4.554], [10.346, 5.345, 2.778], [2.307, 0.926, 6.512], [8.175, 8.396, 7.95], [5.501, 1.311, 4.374], [2.646, 6.473, 2.848], [4.495, 4.662, 10.723], [4.809, 3.584, 6.633], [7.609, 5.248, 7.425], [9.071, 1.172, 10.808], [8.11, 10.353, 5.021], [7.788, 6.889, 10.645], [2.485, 7.325, 10.359]], "O": [[8.938, 4.007, 6.342], [2.526, 3.657, 10.511], [6.661, 5.029, 10.887], [6.77, 7.348, 1.411], [9.005, 6.624, 3.827], [9.68, 8.522, 1.233], [6.737, 6.802, 8.577], [2.065, 1.838, 2.027], [0.25, 4.466, 8.855], [1.1, 6.488, 7.482], [0.932, 10.298, 7.202], [0.746, 7.382, 2.925], [4.761, 0.187, 8.876], [9.114, 5.404, 1.007], [5.68, 7.867, 4.821], [3.786, 0.1, 0.558], [3.672, 0.335, 3.723], [9.979, 3.247, 3.339], [3.287, 4.361, 7.684], [0.498, 6.781, 10.396], [5.016, 5.943, 3.389], [6.395, 1.376, 2.568], [3.652, 10.178, 6.535], [10.063, 9.799, 3.863], [10.703, 2.638, 10.929], [5.051, 8.557, 10.366], [8.094, 2.718, 1.003], [3.947, 7.348, 6.697], [0.044, 5.336, 5.026], [2.944, 8.656, 8.712], [1.67, 9.329, 10.909], [7.926, 1.434, 4.814], [4.47, 1.547, 6.383], [5.824, 5.351, 6.067], [7.633, 9.359, 3.242], [6.102, 9.248, 7.774], [10.156, 1.484, 6.952], [4.927, 3.312, 4.454], [6.814, 0.886, 7.721], [1.271, 4.835, 2.14], [6.921, 0.71, 10.495], [10.161, 10.843, 9.439], [8.957, 10.032, 6.884], [1.172, 1.267, 4.774], [1.375, 3.185, 6.535], [5.985, 10.533, 5.435], [7.12, 4.498, 2.84], [6.522, 3.422, 7.831], [9.1, 5.714, 9.141], [3.975, 6.166, 9.4], [2.165, 8.873, 4.874], [8.078, 8.862, 9.992], [8.395, 2.466, 9.208], [5.258, 2.705, 10.103], [1.318, 10.184, 2.746], [3.799, 8.46, 2.613], [4.643, 3.591, 1.622], [8.58, 6.892, 6.473], [3.024, 5.837, 4.843], [9.186, 0.372, 1.745], [2.085, 1.358, 8.596], [10.27, 8.055, 8.507], [10.903, 8.099, 5.518], [3.504, 6.338, 0.957]], "Sn": [[4.874, 7.711, 8.478], [1.861, 3.335, 8.589], [1.246, 3.25, 0.999]], "Zn": [[6.309, 9.946, 9.933], [2.808, 9.738, 1.526], [4.946, 7.769, 1.15], [1.873, 5.152, 6.262], [9.633, 3.897, 9.808], [8.413, 1.999, 2.886]]}}, "structure_relaxed_by_dft": {"cubic_cell_side_angstrom": 10.981, "positions_angstrom": {"Ge": [[7.699, 4.363, 1.158], [5.262, 10.849, 7.188], [10.844, 6.3, 8.78], [10.349, 10.885, 7.653], [5.367, 4.25, 3.057], [1.975, 0.739, 3.339], [9.126, 9.709, 2.323], [6.582, 2.011, 9.167], [4.676, 6.446, 5.307], [0.639, 8.828, 3.948], [9.912, 6.67, 5.373]], "In": [[7.058, 7.216, 3.385], [8.177, 2.185, 6.81], [5.238, 1.486, 0.894], [1.869, 8.38, 6.898], [10.671, 3.109, 5.306], [10.562, 8.905, 10.414], [2.93, 10.64, 9.658], [4.196, 9.394, 4.556], [10.348, 5.356, 2.773], [2.317, 0.923, 6.502], [8.168, 8.401, 7.951], [5.516, 1.312, 4.376], [2.643, 6.47, 2.843], [4.489, 4.659, 10.71], [4.806, 3.582, 6.628], [7.597, 5.249, 7.424], [9.069, 1.164, 10.8], [8.115, 10.355, 5.02], [7.774, 6.884, 10.643], [2.471, 7.318, 10.353]], "O": [[8.938, 4.015, 6.341], [2.516, 3.66, 10.503], [6.653, 5.022, 10.885], [6.764, 7.339, 1.412], [9.009, 6.632, 3.823], [9.681, 8.499, 1.247], [6.728, 6.799, 8.58], [2.072, 1.837, 2.015], [0.245, 4.458, 8.837], [1.117, 6.483, 7.487], [0.941, 10.298, 7.187], [0.744, 7.377, 2.924], [4.761, 0.197, 8.882], [9.113, 5.414, 1.003], [5.683, 7.874, 4.825], [3.778, 0.088, 0.56], [3.671, 0.341, 3.735], [9.986, 3.253, 3.333], [3.301, 4.36, 7.704], [0.487, 6.77, 10.395], [5.033, 5.947, 3.389], [6.389, 1.386, 2.561], [3.653, 10.169, 6.542], [10.049, 9.804, 3.874], [10.706, 2.626, 10.912], [5.061, 8.551, 10.356], [8.104, 2.711, 0.996], [3.94, 7.339, 6.692], [0.046, 5.331, 5.031], [2.941, 8.655, 8.713], [1.654, 9.324, 10.903], [7.919, 1.444, 4.811], [4.472, 1.543, 6.386], [5.826, 5.347, 6.066], [7.617, 9.358, 3.234], [6.099, 9.243, 7.771], [10.155, 1.491, 6.937], [4.922, 3.308, 4.451], [6.814, 0.879, 7.717], [1.279, 4.831, 2.144], [6.919, 0.71, 10.499], [10.16, 10.836, 9.434], [8.954, 10.034, 6.888], [1.159, 1.268, 4.771], [1.392, 3.183, 6.526], [5.992, 10.525, 5.43], [7.124, 4.485, 2.843], [6.514, 3.423, 7.833], [9.087, 5.712, 9.134], [3.967, 6.163, 9.392], [2.169, 8.872, 4.875], [8.097, 8.857, 10.001], [8.394, 2.456, 9.197], [5.248, 2.706, 10.108], [1.309, 10.181, 2.745], [3.799, 8.455, 2.619], [4.625, 3.596, 1.618], [8.563, 6.898, 6.467], [3.026, 5.821, 4.833], [9.19, 0.371, 1.742], [2.075, 1.35, 8.591], [10.269, 8.052, 8.494], [10.904, 8.099, 5.524], [3.498, 6.337, 0.953]], "Sn": [[4.868, 7.706, 8.47], [1.858, 3.329, 8.58], [1.24, 3.251, 0.998]], "Zn": [[6.311, 9.946, 9.943], [2.795, 9.719, 1.52], [4.942, 7.773, 1.149], [1.872, 5.153, 6.256], [9.622, 3.89, 9.791], [8.413, 2.012, 2.886]]}}, "run_times": ["r²SCAN response to a field in our DFT code, 4 runs (97 to 104 atoms): 28 to 37 s each on one H100."]}